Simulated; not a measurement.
{"formula": "CsCdPuTe3", "space_group": "Cmcm", "property": "magnetic ordering temperature, exchange couplings and magnons", "method": {"name": "r²SCAN+rVV10 fit to collinear orders' energies, with a classical Monte Carlo", "program": "The DFT code and UppASD 6.0.2", "known_error": "Our tests had too few crystals with such spins to give its error."}, "notes": ["These values belong to the calculated collinear order, which may well not be the real one, and another order would have others.", "The couplings are from the energies of collinear orders, with the relaxed crystal held. 12 runs were made, in cells of up to 24 atoms. The k-meshes have 20 to 40 points.", "The Curie–Weiss temperature is much rougher than an ordering temperature, and can have the wrong sign where couplings compete.", "With the same couplings, quantum spins S would have mean-field and Curie–Weiss temperatures (S + 1)/S times as large as these classical ones.", "The remaining notes are on the crystal's structure and ground state.", "A partly filled 5f shell has several states in r²SCAN, and a calculation can end in one that is up to 0.1 eV per atom above the lowest, with another gap and another ranking of the magnetic orders.", "r²SCAN+rVV10 can choose the wrong magnetic order, or give one to a crystal that really has none."], "caution": "The crystal's structure or ground state is in some doubt; see the notes after the results.", "values": {"curie_temperature_K": null}, "structure": {"cell": {"a": 4.57, "b": 16.676, "c": 11.934}, "sites": [["Cs", "4c", 0, 0.2523, 0.25], ["Cd", "4c", 0, 0.5405, 0.25], ["Pu", "4a", 0, 0, 0], ["Te", "4c", 0, 0.9349, 0.25], ["Te", "8f", 0, 0.3734, 0.549]], "relaxed_in": "r²SCAN+rVV10", "starting_structure": "a calculated one from the Open Quantum Materials Database"}, "ground_state": {"method": "r²SCAN+rVV10", "program": "dft", "energy_above_hull_meV_per_atom": 0, "magnetic_order": "ferromagnetic", "kind_of_order_is_decided_in_this_method": false}, "notes_on_the_results": {"notes": ["Because of the f moments of Pu, none of the figures below is given as a value.", "They are fitted to E = −Σ J e·e over pairs of unit vectors, so a positive J favours parallel spins. There are 4 couplings, out to 8.6 Å, which take in those of longer bonds. The model lacks a coupling between spins two steps apart along a row of neighbours, at 9.1 Å, which no order in a merely doubled cell can show. The fit misses the energies by 0.02 meV per spin, where those energies span 14 meV per spin. The spins are Pu 5.0 μB, by the orders' net moments. Spin–orbit coupling is left out, and the functional describes the f moments of Pu badly, so what follows may be far from the truth.", "The chief couplings in meV, each with the first atom's number of such neighbours: Pu–Pu +4.37 (2 at 4.57 Å), +2.65 (2 at 5.97 Å), +0.01 (4 at 7.52 Å), −0.04 (4 at 8.65 Å).", "All of one atom's couplings add up to: Pu +13.9 meV.", "Cooled in UppASD, the model ends in another collinear order, 0.16 meV per spin below this order. That gain is 2.3% of the cooled state's energy. In that state the Pu–Pu pairs at 8.65 Å that are parallel in this order have a mean cosine of −1.00.", "In a classical Monte Carlo (UppASD) the cooled state orders at 29 K, against 55 K in mean field. That state isn't the collinear order that was calculated. The Curie–Weiss temperature is +54 K for these classical spins.", "The remaining notes are on the crystal's structure and ground state.", "The ground state's moments on plutonium are the spins alone, without the orbital moments that spin–orbit coupling brings. The real moments on plutonium, and their order, may be quite different, or they may vanish.", "The magnetic order is undecided, since the lowest states are too close to rank with confidence.", "The gap depends on the order: in r²SCAN+rVV10 and on the same k-points, another state, with opposed spins and no net moment, has a gap that is 0.07 eV wider.", "In r²SCAN+rVV10, a gap as narrow as this crystal's is often half the real one, or less."]}, "run_times": {"this_property": ["r²SCAN+rVV10 single point, 11 runs (spin-polarised): from 1.7 min to 5.3 min (both of those: 24 atoms, 20 k-points) on 16 vCPUs (Intel Xeon), summing to 33 min.", "r²SCAN+rVV10 single point (12 atoms, 40 k-points, spin-polarised): 92 s on 4 vCPUs (AMD EPYC).", "UppASD, classical Heisenberg Monte Carlo temperature scan with the model's ground state (2 spins and 12 couplings per cell, supercells of some thousands of spins): 23 s on 16 vCPUs (Intel Xeon).", "Together these used 9.0 vCPU-hours."]}}